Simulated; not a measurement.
{"formula": "Rb3Co2F9", "space_group": "C2", "property": "band gap", "method": {"name": "HSE06, without phonons or spin–orbit coupling", "program": "dft", "known_error": "In our tests on 44 magnetic insulators of 3d metals, HSE06 missed the measured gap, mostly an edge of absorption, by 0.7 eV on average, and was usually too wide."}, "notes": ["Excitations within a partly filled d shell can absorb light far below this gap.", "Coordinates of k are in the reciprocal axes of the conventional cell.", "The remaining notes are on the crystal's structure and ground state.", "r²SCAN+U can choose the wrong magnetic order, or give one to a crystal that really has none.", "With a U, an order of the d orbitals can distort a crystal far more than it really does."], "values": {"band_gap_eV": 4.07, "gap_type": "direct", "valence_top_at": "zone-boundary point k = (0.5, 0.5, −0.5)", "conduction_bottom_at": "zone-boundary point k = (0.5, 0.5, −0.5)", "least_direct_gap_eV": 4.07, "sizes_of_the_largest_moments_within_atomic_spheres_μB": {"Co": 3.11, "F": 0.17}}, "structure": {"cell": {"a": 10.148, "b": 5.84, "c": 7.43, "beta": 90.15}, "sites": [["Rb", "2a", 0, 0, 0], ["Rb", "4c", 0.1663, 0.5111, 0.6377], ["Co", "4c", 0.1668, 0.5047, 0.1556], ["F", "2a", 0, 0.502, 0], ["F", "4c", 0.0884, 0.2797, 0.2881], ["F", "4c", 0.0913, 0.7366, 0.2951], ["F", "4c", 0.18, 0.0131, 0.7104], ["F", "4c", 0.2462, 0.7403, 0.9949]], "relaxed_in": "r²SCAN+U (U = 2.3 eV on Co)", "starting_structure": "a calculated one from the Alexandria database"}, "ground_state": {"method": "r²SCAN+U", "program": "dft", "energy_above_hull_meV_per_atom": 27, "band_gap_eV": 2.45, "magnetic_order": "antiferromagnetic"}, "notes_on_the_results": {"notes": ["The valence bands are as high at a point near k = (0.92, 0.25, −0.04), to within 0.01 eV.", "The remaining notes are on the crystal's structure and ground state.", "The crystal's relaxation began in space group P-3m1 with 14 atoms in the primitive cell, and didn't keep that symmetry."]}, "run_times": {"this_property": ["HSE06 single point with band energies (14 atoms, 36 k-points, bands at 4 k-points, spin-polarised): 66 s on 16 vCPUs (AMD EPYC)."]}}